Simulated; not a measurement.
{"formula": "RbOsBr6", "space_group": "R-3m", "property": "altermagnetism and spin splitting", "method": {"name": "r²SCAN+rVV10", "program": "dft", "known_error": "Its classing of a given order agreed with a second analysis for all 137 antiferromagnets in our tests, so it is as sure as the calculated order and structure."}, "notes": ["In the calculated order, spins are opposed in all of the Os–Os pairs at 6.46 Å and in none at 8.20 Å. The real crystal's pattern can be another.", "The values leave out spin–orbit coupling.", "The remaining notes are on the crystal's structure and ground state.", "Without a U, the gap in r²SCAN+rVV10 of a compound with moments on an open d shell can be several times too narrow.", "The magnetic orders were compared without spin–orbit coupling, which is strong on Os, and can change which is lowest.", "r²SCAN+rVV10 can choose the wrong magnetic order, or give one to a crystal that really has none."], "values": {"is_altermagnet": false, "largest_spin_moment_within_a_sphere_μB": 1.66}, "structure": {"cell": {"a": 9.986, "c": 8.742}, "sites": [["Rb", "3a", 0, 0, 0], ["Os", "3b", 0, 0, 0.5], ["Br", "18h", 0.1162, 0.8838, 0.6632]], "relaxed_in": "r²SCAN+rVV10", "starting_structure": "a calculated one, made by putting other elements into a structure from the Materials Project or the Crystallography Open Database and relaxing it with the learned potential PET-OMat"}, "ground_state": {"method": "r²SCAN+rVV10", "program": "dft", "energy_above_hull_meV_per_atom": 10, "magnetic_order": "antiferromagnetic"}, "notes_on_the_results": {"notes": ["It isn't an altermagnet, since a translation takes one spin's atoms to the other's, which makes the two spins' bands the same at every k-point. None of the orders that were searched is one."]}}